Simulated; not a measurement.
{"formula": "Ba2SrBN3", "space_group": "P4/mmm", "property": "surface energy and band edges", "of": {"face": "(1 0 0)", "termination": "half a plane of Ba2N, with SrBN2 at 2.01 Å beneath it as cut"}, "method": {"name": "r²SCAN on a slab, with HSE06 for the band edges that are marked so", "program": "dft", "known_error": "In our tests on ten faces, ionisation energies were on average 0.4 eV off in HSE06 and 0.8 in r²SCAN, and up to 1.1 and 1.7 too low (MgO), and seven faces' affinities 0.3 and 0.4 eV off on average, and up to 0.9 and 1.2; the surface energy is untested."}, "notes": ["The band edges are the crystal's own, and leave out the face's states in the gap.", "The cut leaves half of one plane on each side, and a face that ends in a whole plane can have very different values.", "The cut breaks 11.6 Ba–N (2.88 Å) and 5.8 Sr–N (2.85 Å) bonds per nm², for the two new faces together.", "The slab is bare and stoichiometric. A learned potential (PET-OMat) chose its cut and starting positions, from which r²SCAN relaxed it, with its middle held. A reconstruction may have been missed.", "The remaining notes are on the crystal's structure and ground state.", "The gap in r²SCAN is typically 20 to 30% too narrow, by our tests."], "caution": "Some of these results are doubtful; see the notes after them.", "structure": {"cell": {"a": 4.027, "c": 8.561}, "sites": [["Ba", "2g", 0, 0, 0.2906], ["Sr", "1c", 0.5, 0.5, 0], ["B", "1d", 0.5, 0.5, 0.5], ["N", "1a", 0, 0, 0], ["N", "2h", 0.5, 0.5, 0.342]], "relaxed_in": "r²SCAN", "starting_structure": "a calculated one, made by putting other elements into a structure from the Materials Project or the Crystallography Open Database and relaxing it with the learned potential PET-OMat", "slab": {"atoms": 84, "thickness_A": 24.2, "surface_cell": {"a": 8.05, "b": 9.46, "gamma": 64.8}}}, "values": {"surface_energy_J_per_m2": 0.52, "ionisation_energy_eV": 1.37, "electron_affinity_eV": 0.24, "ionisation_energy_hse06_eV": 1.74, "electron_affinity_hse06_eV": -0.08, "gap_at_face_eV": 0.53, "empty_surface_states_below_conduction_bottom_eV": 0.6, "tensile_surface_stress_averaged_over_directions_N_per_m": 0.6, "outer_atoms_move_out_from_slab_middle_A": {"Ba": -0.14, "N": -0.62}}, "ground_state": {"method": "r²SCAN", "program": "dft", "energy_above_hull_meV_per_atom": 11, "magnetic_order": "none"}, "notes_on_the_results": {"notes": ["The ionisation energy lies outside the usual range, so it may be wrong.", "The lowest of the face's empty states lies only 0.84 eV under the vacuum level, and so may reach well outside the face."]}, "run_times": {"this_property": ["The learned potential PET-OMat, first guess at the structure, which DFT may not use (7 atoms): 9 s on 4 vCPUs (AMD EPYC).", "The learned potential PET-OMat, screening and relaxations of candidate slabs, 3 runs (at most 128 atoms): from 79 s (1 face) to 6.0 min (13 faces) on 16 vCPUs (AMD EPYC), summing to 9.4 min.", "r²SCAN relaxation in a fixed cell, 6 runs (cell with vacuum): from 15 s (28 atoms, 6 k-points, 6 steps) to 75 s (84 atoms, 9 k-points, 8 steps) on 16 vCPUs (AMD EPYC), summing to 3.5 min.", "r²SCAN single point, 6 runs: from 7 s (7 atoms, 108 k-points) to 30 s (56 atoms, 4 k-points, cell with vacuum) on 4 vCPUs (AMD EPYC), summing to 1.9 min.", "r²SCAN single point, 6 runs (cell with vacuum): from 13 s (42 atoms, 12 k-points) to 44 s (84 atoms, 12 k-points) on 16 vCPUs, summing to 2.7 min.", "r²SCAN single point with band energies, 3 runs (cell with vacuum): from 22 s (42 atoms, 12 k-points, bands at 22 k-points) to 79 s (84 atoms, 16 k-points, bands at 15 k-points) on 16 vCPUs (AMD EPYC), summing to 2.9 min.", "r²SCAN single point with band energies, 2 runs (7 atoms, bands at 1 k-point): 5 s (75 k-points) and 6 s (128 k-points) on 4 vCPUs (AMD EPYC).", "HSE06 single point with band energies (7 atoms, 128 k-points, bands at 1 k-point): 14 s on 16 vCPUs (AMD EPYC).", "HSE06 single point, 3 runs (cell with vacuum): from 29 s (28 atoms, 6 k-points) to 78 s (56 atoms, 4 k-points) on 16 vCPUs (AMD EPYC), summing to 3.0 min.", "Together these used 6.0 vCPU-hours.", "These runs were for 3 cuts of its faces together."]}}